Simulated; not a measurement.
{"material": "ZrNi2Al5", "space_group": "I4/mmm (139)", "method": "Plane-wave PAW DFT in our DFT code, on a perfect, fully ordered crystal, which may really be disordered, or stable only at another pressure or temperature. The main method, r²SCAN, relaxed it at 0 K within its space group, and searched its primitive cell for a lower electronic or magnetic state. Its Fermi surface is in r²SCAN, PBEsol, LAK (the meta-GGA of Lebeda, Aschebrock and Kümmel), HSE06 and r²SCAN with spin–orbit coupling, all from that structure and any moments, with no further search. Spin–orbit coupling is left out unless it's named. The interpolated bands were cut into sheets at a row of energies, for a thermal mean at 295 K, and Chambers's formula was summed over the electrons' semiclassical orbits on them, without magnetic breakdown. Except in any section on phonons, the scattering isn't calculated. Every state is assumed to have either the same mean free path λ or the same relaxation time, whose size then cancels from the weak-field Hall coefficient.", "definitions": "The Hall tensor R is that of E = (R B) × J, and is negative for electrons. Its mean is a third of its trace. The Hall density is 1/|eR|, from that mean, and counts the carriers only for a single round pocket. ρλ is the resistivity times an equal path, and its mean is that of the mean conductivity. The Hall mobility is the size of the mean R over the mean resistivity, so in an anisotropic metal it mixes directions. It's left out where the anisotropy is extreme, or puts it above the mobility for every choice of axes. The ballistic conductance is per area of the named plane. x lies along a, y in the plane of a and b, and z at right angles to both.", "tests": "Our tests, as shares of a Hall tensor's largest component (or of 0.5e-10 m³/C, if that is more), for assumed scattering: in the main method, finer meshes and sheets moved about 4,000 metals' tensors at 0 K by a median 0.3%, about one in 100 by over 10%, and the worst by 56%. Our own sum over the triangles stands in for the orbits where the usual sheets failed, where ρλ differs over tenfold between directions, or where the tensors at 0 and 295 K lie very far apart. In PBEsol, VASP with BoltzTraP2 repeated 131 cells of up to 8 atoms within a median 2.5% for equal paths and 5% for equal times, though a tenth were over about 20% off, and the worst 73%. The finer settings moved the mean transverse magnetoresistance at 100 T nm by a median 0.3% of itself and up to 20%, where it's over 0.001%. HSE06's k-mesh is twice as coarse as the others', and neither it nor the phonons' meshes were tested.", "lab_check": "Our Hall coefficients missed their lab check, which was fixed beforehand for equal paths. In 15 nonmagnetic compounds at room temperature, two of them silicides and none an aluminide, the main method's differed from the measured ones by a median 59%, with one sign wrong, and 5 of 14 elements' signs were wrong too. For equal times the compounds' differed by 57%, with no sign wrong. With the phonons' own scattering they differed by 39%, with no sign wrong, in the 14 that gave a value. Most of the measurements are of films or were read off figures, and three doubtful ones were left out. Other studies of three of our worst misses, which we looked for only afterwards, differ from those used by up to tenfold and lie nearer to ours, so these figures may overstate our errors up to twofold.", "doubts": ["Some of these results are doubtful; see the notes after them."], "with_the_phonons'_scattering": {"method": "The linearised Boltzmann equation was solved at 295 K, at each functional's own 0 K lattice and without spin–orbit coupling, with harmonic phonons and their couplings from density-functional perturbation theory. It leaves out thermal expansion, anharmonicity, defects and all other scattering. The mean free path is ρλ over the resistivity, averaged over three axes.", "by_method": {"r²SCAN": {"Hall_coefficient_1e-10_m3_C": {"field along a": 5.63, "field along c": 0.649, "mean": 3.97}, "resistivity_uohm_cm": {"along a": 10.9, "along c": 25.1, "mean": 13.5}, "mean_free_path_nm": 12.6, "Hall_mobility_cm2_V_s": 29.0, "cell_lengths_A": [3.997, 3.997, 14.487]}}, "the_resistivity's_lab_check": "This method missed its lab check. At room temperature the main method differed from the measured phonon-limited resistivities of 10 compounds by a factor of 1.6 on average (7 too low). Studies of one compound can differ by 70%. It differed from 16 less certain values, most of which include defects' resistance, by a factor of 1.9 on average (15 too low)."}, "Hall_coefficient_at_295_K_for_assumed_scattering_1e-10_m3_C": {"r²SCAN": {"equal_mean_free_paths": {"field along a": 3.35, "field along c": 1.06, "mean": 2.58}, "equal_relaxation_times": {"field along a": 1.92, "field along c": -0.045, "mean": 1.26}}, "PBEsol": {"equal_mean_free_paths": {"field along a": 3.45, "field along c": 1.03, "mean": 2.65}, "equal_relaxation_times": {"field along a": 1.61, "field along c": -0.168, "mean": 1.01}}, "LAK": {"equal_mean_free_paths": {"field along a": 2.84, "field along c": 1.08, "mean": 2.25}, "equal_relaxation_times": {"field along a": 2.22, "field along c": 0.169, "mean": 1.53}}, "HSE06": {"equal_mean_free_paths": {"field along a": 2.88, "field along c": 1.11, "mean": 2.29}, "equal_relaxation_times": {"field along a": 0.506, "field along c": -0.49, "mean": 0.174}}, "r²SCAN with spin–orbit coupling": {"equal_mean_free_paths": {"field along a": 3.26, "field along c": 1.03, "mean": 2.52}, "equal_relaxation_times": {"field along a": 1.79, "field along c": -0.08, "mean": 1.17}}}, "its_mean_for_equal_paths": {"sign": "All 5 methods with a value have it positive, though they share that assumption.", "range_across_methods_1e-10_m3_C": 0.4, "as_percent_of_their_mean_size": 16.0}, "from_that_mean": {"r²SCAN": {"sign": "as of holes", "Hall_density_1e22_per_cm3": 2.41, "Hall_density_per_atom": 0.349, "Hall_mobility_for_each_nm_of_path_cm2_V_s": 1.55}, "PBEsol": {"sign": "as of holes", "Hall_density_1e22_per_cm3": 2.36, "Hall_density_per_atom": 0.341, "Hall_mobility_for_each_nm_of_path_cm2_V_s": 1.59}, "LAK": {"sign": "as of holes", "Hall_density_1e22_per_cm3": 2.77, "Hall_density_per_atom": 0.401, "Hall_mobility_for_each_nm_of_path_cm2_V_s": 1.33}, "HSE06": {"sign": "as of holes", "Hall_density_1e22_per_cm3": 2.73, "Hall_density_per_atom": 0.395, "Hall_mobility_for_each_nm_of_path_cm2_V_s": 1.38}, "r²SCAN with spin–orbit coupling": {"sign": "as of holes", "Hall_density_1e22_per_cm3": 2.48, "Hall_density_per_atom": 0.359, "Hall_mobility_for_each_nm_of_path_cm2_V_s": 1.5}}, "by_band_in_r²SCAN_for_equal_paths": {"about": "The bands near the Fermi level, upwards in energy, but for those with next to no part. Two that a screw axis sticks together on a face of the zone count as one.", "bands": [{"percent_of_the_conductivity": 2.3, "part_of_the_mean_Hall_coefficient_1e-10_m3_C": 1.58}, {"percent_of_the_conductivity": 28.0, "part_of_the_mean_Hall_coefficient_1e-10_m3_C": 3.75}, {"percent_of_the_conductivity": 46.4, "part_of_the_mean_Hall_coefficient_1e-10_m3_C": -1.49}, {"percent_of_the_conductivity": 23.4, "part_of_the_mean_Hall_coefficient_1e-10_m3_C": -1.26}]}, "magnetoresistance": {"about": "The rise of the resistivity in a field, in % and to no finer than 0.001, for equal paths. It depends only on the field times the path. A mean is over fields and currents along x, y and z. These values have no lab check. In LAK the program warned that the magnetoresistance hadn't converged for some directions of the field.", "transverse_mean": {"r²SCAN": {"100 T nm": 1.5, "1000 T nm": 43.0}, "PBEsol": {"100 T nm": 1.5, "1000 T nm": 42.0}, "LAK": {"100 T nm": 1.4, "1000 T nm": 42.0}, "HSE06": {"100 T nm": 1.4, "1000 T nm": 42.0}, "r²SCAN with spin–orbit coupling": {"100 T nm": 1.4, "1000 T nm": 42.0}}, "longitudinal_mean": {"r²SCAN": {"100 T nm": 0.56, "1000 T nm": 16.0}, "PBEsol": {"100 T nm": 0.57, "1000 T nm": 16.0}, "LAK": {"100 T nm": 0.53, "1000 T nm": 17.0}, "HSE06": {"100 T nm": 0.55, "1000 T nm": 16.0}, "r²SCAN with spin–orbit coupling": {"100 T nm": 0.54, "1000 T nm": 16.0}}, "in_r²SCAN_at_100_T_nm": {"field along x": {"current along x": 0.48, "current along y": 0.74, "current along z": 2.5}, "field along y": {"current along x": 0.74, "current along y": 0.48, "current along z": 2.5}, "field along z": {"current along x": 1.2, "current along y": 1.2, "current along z": 0.73}}}, "Fermi_surface": {"r²SCAN": {"rho_lambda_1e-16_ohm_m2": {"along a": 13.3, "along c": 34.0, "mean": 16.7}, "mean_speed_1e5_m_s": 6.02, "ballistic_conductance_1e15_S_m2": {"(001)": 0.3, "(100)": 0.514, "(110)": 0.521, "(101)": 0.501, "(111)": 0.513}}, "PBEsol": {"rho_lambda_1e-16_ohm_m2": {"along a": 13.3, "along c": 32.7, "mean": 16.6}, "mean_speed_1e5_m_s": 5.8, "ballistic_conductance_1e15_S_m2": {"(001)": 0.308, "(100)": 0.514, "(110)": 0.525, "(101)": 0.502, "(111)": 0.518}}, "LAK": {"rho_lambda_1e-16_ohm_m2": {"along a": 13.4, "along c": 35.7, "mean": 16.9}, "mean_speed_1e5_m_s": 5.89, "ballistic_conductance_1e15_S_m2": {"(001)": 0.289, "(100)": 0.513, "(110)": 0.516, "(101)": 0.499, "(111)": 0.509}}, "HSE06": {"rho_lambda_1e-16_ohm_m2": {"along a": 13.5, "along c": 30.9, "mean": 16.6}, "mean_speed_1e5_m_s": 7.49, "ballistic_conductance_1e15_S_m2": {"(001)": 0.316, "(100)": 0.511, "(110)": 0.518, "(101)": 0.499, "(111)": 0.512}}, "r²SCAN with spin–orbit coupling": {"rho_lambda_1e-16_ohm_m2": {"along a": 13.4, "along c": 34.2, "mean": 16.8}, "mean_speed_1e5_m_s": 6.0, "ballistic_conductance_1e15_S_m2": {"(001)": 0.299, "(100)": 0.513, "(110)": 0.52, "(101)": 0.5, "(111)": 0.513}}}, "at_0_K": {"Hall_coefficient_1e-10_m3_C": {"r²SCAN": {"equal_mean_free_paths": {"field along a": 3.51, "field along c": 1.09, "mean": 2.7}, "equal_relaxation_times": {"field along a": 2.07, "field along c": 0.012, "mean": 1.39}}}, "largest_change_of_a_component_with_finer_meshes_and_sheets_in_r²SCAN": {"equal_mean_free_paths": {"1e-10_m3_C": 0.012, "percent_of_the_largest_component": 0.3}, "equal_relaxation_times": {"1e-10_m3_C": 0.001, "percent_of_the_largest_component": 0.0}}}, "copper_calculated_likewise": {"Hall_coefficient_at_295_K_1e-10_m3_C": {"with_the_phonons'_scattering": {"r²SCAN": -0.399, "PBEsol": -0.389, "RPBE": -0.477}, "equal_mean_free_paths": {"r²SCAN": -0.357, "PBEsol": -0.358, "LAK": -0.35, "HSE06": -0.375}, "equal_relaxation_times": {"r²SCAN": -0.452, "PBEsol": -0.453, "LAK": -0.444, "HSE06": -0.472}}, "transverse_magnetoresistance_at_100_T_nm_percent": {"r²SCAN": 0.027, "PBEsol": 0.027, "LAK": 0.027, "HSE06": 0.028}}, "structure_in_r²SCAN": {"conventional_cell": {"lengths_A": [3.9973, 3.9973, 14.4872], "angles_deg": [90.0, 90.0, 90.0]}, "primitive_vectors_A": [[-1.9986, 1.9986, 7.2436], [1.9986, -1.9986, 7.2436], [1.9986, 1.9986, -7.2436]], "fractional_sites": [["Zr", 0.0, 0.0, 0.0], ["Ni", 0.2396, 0.2396, 0.0], ["Ni", 0.7604, 0.7604, 0.0], ["Al", 0.5, 0.5, 0.0], ["Al", 0.6484, 0.1484, 0.5], ["Al", 0.1484, 0.6484, 0.5], ["Al", 0.3516, 0.8516, 0.5], ["Al", 0.8516, 0.3516, 0.5]]}, "notes_on_the_results": {"doubts": ["In r²SCAN its ρλ differs 2.5-fold between directions, so a polycrystal's Hall coefficient can lie far from this mean."]}, "run_times": ["r²SCAN relaxation of the crystal, with a search for lower electronic states, in our DFT code (8 atoms): 349 s on 32 vCPUs (AMD EPYC).", "r²SCAN Fermi sheets at 295 K, with their orbits in a magnetic field, in our DFT code (8 atoms): 165 s on 16 vCPUs (Intel Xeon).", "r²SCAN Fermi sheets at 0 K, with their orbits in a magnetic field, in our DFT code, 2 runs (8 atoms): 51 to 105 s each on 16 vCPUs (AMD EPYC 9755, Intel Xeon).", "PBEsol Fermi sheets at 295 K, with their orbits in a magnetic field, in our DFT code (8 atoms): 62 s on 16 vCPUs (AMD EPYC 9R45).", "LAK Fermi sheets at 295 K, with their orbits in a magnetic field, in our DFT code (8 atoms): 272 s on 16 vCPUs (AMD EPYC 9755).", "HSE06 Fermi sheets at 295 K, with their orbits in a magnetic field, in our DFT code (8 atoms): 219 s on 16 vCPUs (Intel Xeon).", "r²SCAN with spin–orbit coupling Fermi sheets at 295 K, with their orbits in a magnetic field, in our DFT code (8 atoms): 376 s on 16 vCPUs (Intel Xeon).", "r²SCAN phonons and their Hall coefficient, in our DFT code (8 atoms): 3,151 s on 32 vCPUs (AMD EPYC)."]}